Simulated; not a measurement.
{"what": "Modifying a surface, as before an etch: added Br, on bare RuAl(110)", "coverage": "12 Br atoms in the cell, which is 12.0 per nm², or 3/2 for each (1×1) cell of the unreconstructed face", "series": "The coverage changes, through 1, 4, 8, 12 and 16 in the cell.", "method": "Plane-wave PAW DFT in our DFT code, with a smooth cutoff centred on 570 eV, a Γ-centred 3×3 mesh, a dipole correction, and Gaussian smearing of 0.2 eV, extrapolated to zero. Slabs and gases were relaxed in r²SCAN+rVV10. RPBE and rev-vdW-DF2 are single points on the r²SCAN+rVV10 structures and lattice, and of those only rev-vdW-DF2 has dispersion. The cell keeps the untreated lattice, so a modified layer can be strained. Energies have no zero-point, thermal or spin–orbit terms, and none is a barrier. Each slab's energy had a search for lower electronic states, spin-polarised ones included. Each gas is the lowest of a few shapes, in each functional's own lowest spin, which needn't be the measured ground state.", "starting_surface": "Al₃₂Ru₃₂, over 100.2 Å². The slab was cut from the bulk crystal, with 4 atomic layers. The lowest 2 are held at the bulk's places. In r²SCAN+rVV10 this slab is slightly lower with weak magnetic moments, which may be an artefact of the functional.", "search": "Basin hopping with short anneals, on the learned potentials PET-MAD-XS and PET-MAD-S (1.6), which have no spin, tried 15,430 structures, with the added atoms on the surface, in its bonds and beneath it. From the lowest, 400 more were tried on another learned potential. The lowest structures at a neighbouring coverage (after a further search) and with other added elements were also tried here, first on a learned potential. The surface's own atoms could move, but none was added or lost. A structure didn't count if a molecule had come off, if two like added atoms had bonded, if one lay among the held atoms, or if it stood over 6 Å above the starting top. DFT calculated 20 of them and relaxed 7, with PET-MAD-S choosing the optimiser's steps. The lowest in this cell needn't be the real surface's form, nor one that it can reach.", "known_errors": "This kind's check against measurements passed for structures, and missed for energies and levels. In r²SCAN+rVV10, 25 bond lengths of adatoms on metals, Si and Ge were off by a mean 1.3% (0.03 Å), and the commonest site was right in all 30 layers, though for I on Ni(100) the lowest structure was a rebuilt one, and not the measured overlayer. It overbound H, O, Cl and I on metals by a mean 12% of the bond to the free atom (0.41 eV in 14 cases, against a mark of 8%), and by 28% in the four with a halogen. On those 14, rev-vdW-DF2 erred by 12% and RPBE by 5%. They take the lowest calculated coverage, which can be below the measured one. In r²SCAN+rVV10, eight changes of a work function, ionisation energy or electron affinity were off by a mean 38% (0.51 eV, against a mark of 25%), and 11 of 12 measured signs were right. The largest error was 87% (2.6 eV), for O on diamond, where the search found a rebuilt layer that the real surface needn't have. Against nine measured enthalpies of reactions among main-group gases, the bare electronic energies were off by a mean 2% (0.16 eV) in r²SCAN+rVV10, 8% in RPBE, 5% in rev-vdW-DF2 and 2% in HSE06. Against four of tungsten's fluorides, which also lack spin–orbit coupling, r²SCAN+rVV10 overbound by a mean 7% (0.9 eV). Removal energies haven't been checked against measurements, and aren't etch rates. They can jump by several eV between coverages, with how well the hole heals. Of about 1,600 whose remaining atoms another calculation also reached, a fifth were over 10% lower with the rest in its lowest known form. RPBE's removal energies can be far below the others'. In one test each on Si, TiN and HfO₂, relaxing the slabs in RPBE at its own volume raised them by 1, 5 and 19% (up to 0.65 eV), which closed under a fifth of that difference. A second search, twice as hard and from another seed, ended over 0.05 eV a cell above or below the first in 3 of 78 plain overlayers, and in 33 of 76 rebuilt layers. Those 33 differed by a median 3% of the mean reaction energy (0.04 eV), and four by over 10%. On the same structures and one k-point, VASP differed from our DFT code by a mean 0.7% in both 173 reaction energies (0.01 eV) and 100 removal energies (0.03 eV). Lower structures can still have been missed. A rebuilt layer's shift of levels depends on the structure that its search ended in, which all the methods share. In 76 such layers a second search moved it by a mean 22% (0.24 eV) in r²SCAN+rVV10, and by up to 2 eV, with a change of sign. It moved 78 plain overlayers' shifts by a mean 4%, and seven of those by 0.05 to 0.5 eV.", "doubts": ["Some of these results are doubtful; see the notes after them."], "lowest_structure_in_r²SCAN+rVV10": "Back bonds broken in the cell: 6. Added atoms that lie beneath a neighbour: 1. Atoms other than H, N, O, S and halogens that lie over 1.2 Å from the starting places that they best match: 1 Al (up to 5.2 Å; 1 lifted by over 1.5 Å, and at most 4.8).", "reaction_energies_eV (negative is downhill)": [{"reaction": "1/2 Br₂(g) → Br(surface)", "mean_from_the_starting_surface": {"r²SCAN+rVV10": -1.81, "RPBE": -1.12, "rev-vdW-DF2": -1.6}, "methods_on_its_sign": "they agree", "mean_from_8_to_12_in_the_cell": {"r²SCAN+rVV10": -0.93, "RPBE": -0.52, "rev-vdW-DF2": -0.86}}, {"reaction": "Br(g) → Br(surface)", "mean_from_the_starting_surface": {"r²SCAN+rVV10": -2.98, "RPBE": -2.23, "rev-vdW-DF2": -2.84}, "methods_on_its_sign": "they agree"}, {"reaction": "HBr(g) → Br(surface) + 1/2 H₂(g)", "mean_from_the_starting_surface": {"r²SCAN+rVV10": -1.29, "RPBE": -0.64, "rev-vdW-DF2": -1.16}, "methods_on_its_sign": "they agree"}], "taking_off_an_atom": {"about": "The energy to take one atom of the surface into the gas, alone or with ligands from within 5 Å. PET-MAD-S ranked up to 12 unlike atoms that have enough within that reach, mostly with only their own and the nearest others, and DFT relaxed what the easiest of those left behind. That had no further search, so each value is an upper bound on its reaction's energy in this cell. A lone atom was taken from a modified site. Bonds and moves are net changes, since a like atom can drop into the hole. Only these products were tried.", "from_this_surface": [{"leaves_as": "RuBr(g)", "its_unpaired_electrons_in_r²SCAN+rVV10": 3, "energy_eV": {"r²SCAN+rVV10": 6.09, "RPBE": 5.14, "rev-vdW-DF2": 6.47}, "methods_on_the_sign": "they agree", "bonds_cut": {"Al–Ru": 6, "Ru–Br": 3, "Al–Br": 1}, "net_bonds_gained_by_the_rest": {"Ru–Br": 1, "Al–Br": 1}, "its_ligands": "It had 1 of its 1 ligand, but by the net change it left 1 of those behind, and took 1 from other atoms.", "atoms_tried": 8, "largest_move_of_the_rest_Å": 1.55, "doubts": ["Some of these results are doubtful; see the notes after them."], "notes_on_the_results": {"doubts": ["It's magnetic in r²SCAN+rVV10 (7.3 μB over all atoms) but hardly or not at all in RPBE, so that may be r²SCAN's known excess of magnetism.", "In RPBE the program warned of: unconfirmed state."]}}, {"leaves_as": "RuBr₄(g)", "its_unpaired_electrons_in_r²SCAN+rVV10": 4, "energy_eV": {"r²SCAN+rVV10": 5.67, "RPBE": 2.65, "rev-vdW-DF2": 5.14}, "methods_on_the_sign": "they agree", "bonds_cut": {"Al–Ru": 4, "Ru–Ru": 1, "Ru–Br": 4, "Al–Br": 3}, "net_bonds_gained_by_the_rest": {"Al–Br": 2, "Ru–Br": -3}, "its_ligands": "It had 2 of its 4 ligands, and took 2 from other atoms.", "atoms_tried": 8, "largest_move_of_the_rest_Å": 2.87, "doubts": ["Some of these results are doubtful; see the notes after them."], "with_the_rest_in_its_lowest_known_form": {"about": "Another calculation reached a lower structure of the remaining atoms, by taking Ru off the surface with added Br (8 in the cell). Getting there from this one may take several hops, which weren't calculated.", "energy_eV": {"r²SCAN+rVV10": 2.93, "RPBE": 1.16, "rev-vdW-DF2": 2.79}, "doubts": ["Some of these results are doubtful; see the notes after them."], "notes_on_the_results": {"doubts": ["It's magnetic in r²SCAN+rVV10 (5.9 μB over all atoms) but hardly or not at all in RPBE, so that may be r²SCAN's known excess of magnetism."]}}, "notes_on_the_results": {"doubts": ["It's magnetic in r²SCAN+rVV10 (6.1 μB over all atoms) but hardly or not at all in RPBE, so that may be r²SCAN's known excess of magnetism."]}}, {"leaves_as": "AlBr₃(g)", "its_unpaired_electrons_in_r²SCAN+rVV10": 0, "energy_eV": {"r²SCAN+rVV10": 0.99, "RPBE": 0.08, "rev-vdW-DF2": 0.87}, "methods_on_the_sign": "they agree", "bonds_cut": {"Al–Br": 1}, "its_ligands": "It had 3 of its 3 ligands already.", "atoms_tried": 1, "largest_move_of_the_rest_Å": 0.14, "doubts": ["Some of these results are doubtful; see the notes after them."], "notes_on_the_results": {"doubts": ["It's magnetic in r²SCAN+rVV10 (6.3 μB over all atoms) but hardly or not at all in RPBE, so that may be r²SCAN's known excess of magnetism."]}}], "from_the_starting_surface": [{"leaves_as": "Ru(g)", "its_unpaired_electrons_in_r²SCAN+rVV10": 4, "energy_eV": {"r²SCAN+rVV10": 7.37, "RPBE": 6.73, "rev-vdW-DF2": 7.73}, "methods_on_the_sign": "they agree", "bonds_cut": {"Al–Ru": 6}, "atoms_tried": 1, "largest_move_of_the_rest_Å": 0.07, "doubts": ["Some of these results are doubtful; see the notes after them."], "notes_on_the_results": {"doubts": ["It's magnetic in r²SCAN+rVV10 (4.3 μB over all atoms) but hardly or not at all in RPBE, so that may be r²SCAN's known excess of magnetism."]}}]}, "the_modified_layer": {"about": "All in r²SCAN+rVV10, as means over each group. For the surface's own atoms, two numbers are the values before and after the modification. Bonds are judged by distance. A back bond joins two of the starting surface's atoms, other than H and terminal groups, and counts as broken once it's 25% longer or another atom has gone into it. ICOHP (more negative for a stronger covalent bond, and not a bond energy) and the bond order ICOBI come from our DFT code's own, still provisional projection, and compare only between bonds of the same elements. Bader's charges are left out where their basins are in doubt. Löwdin's depend on the projection, and show only trends.", "added_atoms": [{"atoms": "4 Br, bonded to 1 Al and 2 Ru", "height_over_those_Å": 1.92, "Bader_charge_e": -0.52, "Löwdin_charge_e": 0.01, "Br–Ru": {"length_Å": 2.603, "range_Å": [2.57, 2.64], "ICOHP_eV": -1.61, "ICOBI": 0.28}, "Br–Al": {"length_Å": 2.468, "ICOHP_eV": -4.19, "ICOBI": 0.54}}, {"atoms": "3 Br, bonded to 1 Al", "height_over_those_Å": 0.47, "Bader_charge_e": -0.79, "Löwdin_charge_e": -0.28, "Br–Al": {"length_Å": 2.271, "ICOHP_eV": -6.35, "ICOBI": 0.89}}, {"atoms": "2 Br, bonded to 2 Al and 2 Ru", "height_over_those_Å": 1.97, "Bader_charge_e": -0.56, "Löwdin_charge_e": 0.02, "Br–Ru": {"length_Å": 2.737, "ICOHP_eV": -1.01, "ICOBI": 0.22}, "Br–Al": {"length_Å": 2.614, "range_Å": [2.47, 2.79], "ICOHP_eV": -2.91, "ICOBI": 0.38}}, {"atoms": "1 Br, bonded to 1 Ru", "height_over_those_Å": 2.42, "Bader_charge_e": -0.41, "Löwdin_charge_e": -0.25, "Br–Ru": {"length_Å": 2.458, "ICOHP_eV": -2.81, "ICOBI": 0.49}}, {"atoms": "1 Br, bonded to 4 Ru", "height_over_those_Å": 1.23, "Bader_charge_e": -0.33, "Löwdin_charge_e": 0.05, "Br–Ru": {"length_Å": 2.721, "range_Å": [2.55, 2.93], "ICOHP_eV": -1.34, "ICOBI": 0.22}}, {"atoms": "1 Br, bonded to 1 Al and 1 Ru, with at least one of those over 0.6 Å above it", "height_over_those_Å": 0.17, "Bader_charge_e": -0.65, "Löwdin_charge_e": -0.2, "Br–Ru": {"length_Å": 2.6, "ICOHP_eV": -1.91, "ICOBI": 0.3}, "Br–Al": {"length_Å": 2.505, "ICOHP_eV": -4.0, "ICOBI": 0.51}}], "lowest_and_highest_added_atom_over_the_starting_top_Å": [1.2, 5.76], "mean_distance_to_the_nearest_like_added_atom_Å": {"Br": 3.44}, "the_surface's_atoms": [{"atoms": "6 Al, bonded to 1 Br of the added atoms", "rise_Å": -0.1, "Bader_charge_e": [1.72, 2.09], "change_of_Löwdin_charge_e": 0.12, "back_bonds_an_atom": {"before": 6.0, "kept": 6.0, "new": {"Al": 0.2}}, "kept_back_bonds": {"to": "Ru", "length_Å": [2.574, 2.575], "ICOHP_eV": [-1.89, -1.78], "ICOBI": [0.346, 0.303]}}, {"atoms": "1 Al, bonded to 2 Br of the added atoms", "rise_Å": -0.15, "Bader_charge_e": [1.72, 2.13], "change_of_Löwdin_charge_e": 0.11, "back_bonds_an_atom": {"before": 6.0, "kept": 6.0}, "kept_back_bonds": {"to": "Ru", "length_Å": [2.574, 2.523], "ICOHP_eV": [-1.89, -1.92], "ICOBI": [0.346, 0.321]}}, {"atoms": "1 lifted Al, bonded to 4 Br of the added atoms", "rise_Å": 4.8, "Bader_charge_e": [1.72, 2.37], "change_of_Löwdin_charge_e": 0.76, "back_bonds_an_atom": {"before": 6.0, "kept": 0.0, "broken": 6.0}}, {"atoms": "6 Ru, bonded to 2 Br of the added atoms", "rise_Å": 0.0, "Bader_charge_e": [-1.83, -1.24], "change_of_Löwdin_charge_e": 0.06, "size_of_the_Hirshfeld_moment_μB": [0.3, 0.27], "back_bonds_an_atom": {"before": 6.0, "kept": 5.3, "broken": 0.7, "new": {"Ru": 0.7}}, "kept_back_bonds": {"to": "Al", "length_Å": [2.577, 2.599], "ICOHP_eV": [-1.93, -1.76], "ICOBI": [0.364, 0.309]}}, {"atoms": "2 Ru, bonded to 3 Br of the added atoms", "rise_Å": 0.27, "Bader_charge_e": [-1.83, -0.97], "change_of_Löwdin_charge_e": 0.11, "size_of_the_Hirshfeld_moment_μB": [0.3, 0.05], "back_bonds_an_atom": {"before": 6.0, "kept": 6.0}, "kept_back_bonds": {"to": "Al", "length_Å": [2.577, 2.69], "ICOHP_eV": [-1.94, -1.48], "ICOBI": [0.367, 0.275]}}], "broken_back_bonds_in_the_cell": 6, "the_cell's_net_and_summed_absolute_moments_μB": {"before": [0.01, 6.2], "after": [0.84, 6.3], "note": "3.6 of that last sum lies on the held atoms at the slab's back, and not in the modified layer."}}, "levels_eV": {"work_function_before_and_after": {"r²SCAN+rVV10": [4.83, 6.41], "RPBE": [4.58, 6.08], "rev-vdW-DF2": [4.93, 6.32]}, "its_change": {"r²SCAN+rVV10": 1.58, "RPBE": 1.49, "rev-vdW-DF2": 1.39}}, "other_structures": {"others_that_r²SCAN+rVV10_relaxed_to_within_0.01_to_0.2_eV_a_cell": 0}, "structure": {"about": "Relaxed in r²SCAN+rVV10, in Cartesian Å, and without its 32 deepest atoms.", "cell": [[11.907, 0.0, 0.0], [-5.954, 8.42, 0.0], [0.0, 0.0, 26.0]], "added": ["Br -0.84 1.34 14.06", "Br 7.09 6.44 13.75", "Br 2.78 1.32 12.86", "Br 5.66 8.19 10.88", "Br -0.19 4.41 10.77", "Br 5.71 2.11 10.35", "Br 1.66 7.45 10.32", "Br 7.60 5.20 10.31", "Br -1.84 7.54 10.23", "Br 4.06 5.06 10.21", "Br 9.12 2.11 10.19", "Br 1.84 2.06 9.49"], "others": ["Al 0.83 0.17 13.08", "Ru 5.91 0.03 8.57", "Ru 5.90 4.18 8.56", "Ru 8.90 0.10 8.36", "Ru 8.89 4.12 8.36", "Ru 0.09 4.11 8.34", "Ru 0.12 0.14 8.34", "Al -1.46 6.15 8.23", "Al 4.50 6.49 8.22", "Ru 2.89 0.14 8.20", "Ru 2.84 4.05 8.18", "Al 1.49 6.25 8.18", "Al -4.47 6.39 8.18", "Al 4.46 2.10 8.17", "Al 7.39 2.11 8.13", "Al -1.45 2.12 8.12", "Al 1.49 8.41 6.24", "Al 7.44 4.22 6.24", "Ru 2.99 6.33 6.23", "Ru -2.96 6.29 6.23", "Ru 0.00 6.32 6.23", "Ru 5.95 6.31 6.23", "Ru 2.92 2.10 6.22", "Al 10.43 0.02 6.22", "Al -1.49 4.19 6.22", "Al 4.47 4.24 6.21", "Al -1.48 8.39 6.20", "Ru 0.07 2.11 6.20", "Ru 5.93 2.10 6.20", "Ru 8.93 2.10 6.17", "Al -4.48 8.37 6.12", "Al 1.47 4.26 6.11"]}, "notes_on_the_results": {"doubts": ["It's magnetic in r²SCAN+rVV10 (6.3 μB over all atoms) but hardly or not at all in RPBE, so that may be r²SCAN's known excess of magnetism.", "Of the starting surface: It's magnetic in r²SCAN+rVV10 (6.2 μB over all atoms) but hardly or not at all in RPBE, so that may be r²SCAN's known excess of magnetism."]}, "run_times": ["r²SCAN+rVV10 relaxation of the starting surface in our DFT code, with other functionals' single points (64 atoms): 1,956 s on 16 vCPUs (AMD EPYC).", "r²SCAN+rVV10 relaxations of a gas in our DFT code, with other functionals' single points, 8 runs (1 to 5 atoms): 29 to 9,818 s each on 8 vCPUs (AMD EPYC, Intel Xeon).", "relaxations with the treatment undone, on the learned potential PET-MAD-S (1.6): 16 s on 32 vCPUs (AMD EPYC 9755).", "r²SCAN+rVV10 relaxations of the surfaces that products leave behind, in our DFT code, with other functionals' single points, 3 runs (63 to 74 atoms): 566 to 6,286 s each on 32 vCPUs (AMD EPYC, AMD EPYC 9755).", "basin hopping on the learned potentials PET-MAD-XS and PET-MAD-S (1.6), 3 runs (76 atoms): 394 to 1,206 s each on 16 vCPUs (AMD EPYC, Intel Xeon).", "random changes to structures, with no calculation, 2 runs: 5 to 6 s each on 4 vCPUs (AMD EPYC).", "relaxations with a learned potential, and not DFT, 5 runs (76 atoms): 1 to 24 s each on one shared H100.", "r²SCAN+rVV10 relaxations of a coverage's candidates in our DFT code, with other functionals' single points (76 atoms): 14,263 s on 32 vCPUs (Intel Xeon)."]}